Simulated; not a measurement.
{"formula": "Th2PbC", "space_group": "R-3m", "property": "plasma frequency and Fermi velocity", "method": {"name": "r²SCAN", "program": "The DFT code and BoltzTraP2 26.3.1", "known_error": "In our tests on 28 metals, its plasma frequencies missed the measured ones by 13% in the median and were mostly too high, most of all in the magnets Fe and FeSn, at 1.7 and 2.6 times the measured."}, "notes": ["BoltzTraP2 interpolated the bands from 256 irreducible k-points. The sums over the Fermi surface are at 300 K, without spin–orbit coupling. The plasma frequency is Drude's, unscreened. All electrons are taken to have one mean free path λ, which isn't calculated. Correlations that make electrons heavier are left out."], "structure": {"cell": {"a": 3.768, "c": 24.948}, "sites": [["Th", "6c", 0, 0, 0.224], ["Pb", "3a", 0, 0, 0], ["C", "3b", 0, 0, 0.5]], "relaxed_in": "r²SCAN", "starting_structure": "a calculated one from the Alexandria database"}, "values": {"plasma_frequency_eV": 4.42, "rms_fermi_velocity_1e5_m_per_s": 6.27, "resistivity_times_mean_free_path_1e-16_ohm_m2": 16.7, "lowest_plasma_frequency_eV": 2.52, "highest_plasma_frequency_eV": 5.11, "resistivity_times_mean_free_path_along_best_axis_1e-16_ohm_m2": 12.7, "resistivity_times_mean_free_path_along_worst_axis_1e-16_ohm_m2": 44.2}, "ground_state": {"method": "r²SCAN", "program": "dft", "energy_above_hull_meV_per_atom": 8, "magnetic_order": "none"}, "notes_on_the_results": {"notes": ["The plasma frequency is 5.11 eV in the ab plane and 2.52 along c, with a root mean square of 4.42. On their own k-mesh, these sums have 0.49 states per eV and atom at the Fermi level.", "The resistivity times λ is 12.7 × 10⁻¹⁶ Ω m² in the ab plane and 44.2 along c, with a harmonic mean of 16.7."]}, "run_times": {"this_property": ["r²SCAN single point with band energies, 3 runs (4 atoms, 512 k-points): from 15 s (bands at 88 k-points) to 30 s (bands at 320 k-points) on 4 vCPUs (Intel Xeon), summing to 68 s.", "BoltzTraP2, band interpolation and Boltzmann transport, 2 runs (4 atoms, 4 bands): 6 s (88 irreducible k-points) and 7 s (256 irreducible k-points) on 4 vCPUs (Intel Xeon).", "Together these used 5.4 vCPU-minutes."]}}